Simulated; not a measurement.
{"formula": "TbAl3", "space_group": "R-3m", "property": "Bader charges", "method": {"name": "r²SCAN, with Bader's analysis of the density", "program": "our DFT code", "known_error": "In our tests on ten compounds of lanthanides with 4f in the core, our DFT code's charge on the lanthanide was 0.03 to 0.08 e higher than VASP's, and no other element's differed by more."}, "notes": ["Sites are numbered by element in the order of the structure's list, and are given only where an element's atoms differ by 0.05 e or more.", "A Bader charge is not an oxidation state: in a salt it's usually smaller, and in an alloy it also counts how the atoms share the space.", "Our own script averages the atoms' charges, and gives any maximum of the density on a bond between two like atoms of a non-metal or metalloid to those atoms.", "Electrons between the atoms, as in an electride, count as an atom's unless the density has a maximum there.", "The remaining notes are on the crystal's structure and ground state.", "Tb is calculated as trivalent, with its 4f electrons held in the core, so their moment and levels are left out. Its PAW file is pslibrary's, regenerated with an added f projector that was set by agreement with VASP."], "caution": "The crystal's structure or ground state is in some doubt; see the notes after the results.", "structure": {"cell": {"a": 6.197, "c": 21.013}, "sites": [["Tb", "3a", 0, 0, 0], ["Tb", "6c", 0, 0, 0.2174], ["Al", "9e", 0.5, 0, 0], ["Al", "18h", 0.1452, 0.8548, 0.5565]], "relaxed_in": "r²SCAN", "starting_structure": "a calculated one from the Materials Project"}, "values": {"mean_charges_e": {"Tb": 1.19, "Al": -0.4}, "charges_of_unlike_sites_e": {"Al1": -0.32, "Al2": -0.43}, "mean_basin_volumes_Å3": {"Tb": 18.0, "Al": 19.9}}, "ground_state": {"method": "r²SCAN", "program": "our DFT code", "energy_above_hull_meV_per_atom": 8, "magnetic_order_without_4f_moments": "none"}, "notes_on_the_results": {"notes": ["The remaining notes are on the crystal's structure and ground state.", "The crystal lies 8 meV per atom above another structure of this formula, one from the Materials Project in space group P6_3/mmc."]}, "run_times": {"this_property": ["Our DFT code, r²SCAN single point with Bader charges (12 atoms, 448 k-points): 26 s on 4 vCPUs (AMD EPYC)."]}}